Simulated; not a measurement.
{"formula": "Sc4AgAu5", "space_group": "P4/mmm", "property": "optical response and colour of a metal", "method": {"name": "r²SCAN", "program": "dft", "known_error": "In our tests on 21 metals, its reflectance near 633 nm missed the measured one by 4 percentage points in the median, but by 19 to 28 in copper, TiN and AuAl₂, and in an earlier test by 38 in VN."}, "notes": ["The spectrum is that of independent particles, without local fields or spin–orbit coupling. The free electrons' damping isn't calculated, but taken as 0.1 eV. The transitions between bands are smeared by 0.1 eV, and their lifetimes, which would smooth peaks and dips, are left out.", "A reflectance is a flat surface's at normal incidence, and the colour is that of its mirror reflection in daylight. They and ε are means over polarisations. The film is free-standing and has that mean ε, and the sunlight is AM1.5G. The sphere is far smaller than the wavelength, and a value for a range is a mean over photon energy. The dip is the lowest clear local minimum from 390 to 750 nm, and its place is only rough.", "r²SCAN puts the filled d bands of Au too high, so any transitions from them begin too low, in a true metal by some tenths of an eV.", "The lowest plasmon is taken as the first energy at which ε₁ rises through zero with an ε₂ under 2, or under 5 if that zero is sharp. The strongest peak of energy loss can lie far higher. Over 8 eV ε₁ often grazes zero, so the plasmon can be many eV wide, and another zero could have counted. Its energy hasn't been tested against measurement."], "values": {"unscreened_plasma_energy_of_free_electrons_eV": 4.92, "least_unscreened_plasma_energy_over_polarisations_eV": 4.75, "polarisation_of_plasmon_and_onset": "none, as they are those of the mean ε", "lowest_plasmon_eV": 11.61, "interband_onset_eV": null, "reflectance_percent": {"450 nm": 34, "550 nm": 44, "633 nm": 50, "650 nm": 50}, "permittivity_at_633_nm": {"ε1": -3.4, "ε2": 9.8}, "dip_in_reflectance": {"wavelength_nm": 460, "reflectance_percent": 34}, "interband_ε2": {"0.5 eV": 70, "0.75 eV": 40, "1 eV": 18, "1.25 eV": 11, "1.5 eV": 11, "2 eV": 9.2, "3 eV": 9.0, "5 eV": 8.3}, "plasmonic_quality_−ε1/ε2_at_633_nm": 0.35, "colour_CIELAB": {"L*": 72, "a*": 2, "b*": 12, "C*": 12}, "sunlight_absorbed_by_an_opaque_piece_percent": 42, "daylight_through_a_10_nm_film_percent": 46, "width_of_hyperbolic_range_eV": 0.0, "absorption_of_a_small_sphere_in_water_um2_per_um3": {"400 to 700 nm": 23, "700 to 1350 nm": 8.5}, "mean_interband_ε2_from_800_to_2500_nm": 26}, "structure": {"cell": {"a": 3.396, "c": 16.42}, "sites": [["Sc", "2g", 0, 0, 0.1903], ["Sc", "2g", 0, 0, 0.3973], ["Ag", "1a", 0, 0, 0], ["Au", "1d", 0.5, 0.5, 0.5], ["Au", "2h", 0.5, 0.5, 0.0968], ["Au", "2h", 0.5, 0.5, 0.2967]], "relaxed_in": "r²SCAN", "starting_structure": "a calculated one from the Alexandria database"}, "ground_state": {"method": "r²SCAN", "program": "dft", "energy_above_hull_meV_per_atom": 51, "magnetic_order": "none"}, "notes_on_the_results": {"notes": ["The free electrons' plasma energy is 4.92 eV (5.0 across c and 4.7 along c). The mean ε₁ first rises through zero at 2.32 eV, but with an ε₂ of 7.9 that is too damped to count as a plasmon. The lowest zero that is sharp, or has little loss, is the plasmon at 11.61 eV.", "Up to 8 eV, the mean ε₂ of the transitions between bands has local peaks of 9.9 at 3.5 eV and 11 at 5.5 eV. It is already over 1 at 0.3 eV, the lowest energy that is looked at, so no onset is given. A clear window, in which it stays under 1 just above the plasmon, is looked for only where the plasmon lies under 5 eV.", "At 633 nm, by axis, ε is −0.55 + 9.1i across c and −9.1 + 11i along c. Depending on the polarisation, it reflects 42% across c and 65% along c, a contrast of 23 points.", "Between 0.5 and 5 eV, a small sphere of it in water absorbs with its most prominent peak at 2.41 eV, where its cross-section for each volume is 29 μm² per μm³ and ε is −2.8 + 5.4i for the polarisation that absorbs most. By 5 eV that cross-section has risen further, to 41. The sphere's plasmon needs ε₁ near −3.5 and a small ε₂.", "From 2.04 eV to 2.66 eV, ε₁ is negative for one polarisation and positive for another. But to count as hyperbolic it has to be larger in size than ε₂ in both, and no such range is 0.05 eV wide. Within that stretch it comes nearest at 2.49 eV, where ε is 2.7 + 8.7i across c and −1.7 + 5.3i along c."]}, "run_times": {"this_property": ["r²SCAN single point with independent-particle optics (10 atoms, 324 k-points, 162-point k-mesh for the optics, 158 bands, k·p interpolation between the k-points): 2.2 min on 4 vCPUs (Intel Xeon)."]}}